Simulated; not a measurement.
{"material": "amorphous TiO₂", "defect": "interstitial Ag", "method": "These results are calculated by density functional theory, in the hybrid HSE06 unless a key names another functional. The film is modelled by 6 periodic cells, with no surface, which were chosen from 8 for a low energy and a wide gap. First the learned potential PET-MAD-S 1.6 quenched them from the melt at about 50 K/ps, with springs to keep hot anions from pairing. r²SCAN then aged each by keeping whichever of over 100 local disturbances lowered it, and r²SCAN+rVV10 relaxed it to zero stress. Plain r²SCAN then relaxed its atoms once more. Each site is a random hollow of a cell. The film only relaxes about the defect, and isn't melted or annealed with it, so an impurity that was there during growth may be bonded otherwise. The search can move the defect by a bond or more, and to another place at each charge. Our plane-wave PAW DFT code relaxed each charge at fixed volume and spin, first in r²SCAN (500 eV) from distorted starts and from the neighbouring charges' structures, and then in HSE06 (450 eV) from the best of those, and at some sites also from the bond that two holes make in the cell with nothing added, at Γ. Spin–orbit coupling and zero-point motion are left out. Charged cells have Kumagai and Oba's correction, and vertical levels that of Gake et al., both in our own code, with the film's dielectric constants from perturbation theory in r²SCAN, at Γ in one to three of its cells. A carrier that is trapped away from the defect gets a point charge of its own, even in a neutral cell. Where such a neutral has one pair and no spin, the defect's point charge is shifted by the dipole of the ions' moves. With a distant carrier the correction is rough, and can be off by more than the error stated below.", "known_error": "In our tests, mostly on vacancies, H and main-group guests in oxides and nitrides, a site's thermodynamic level in HSE06 moved by 0.05 eV in VASP at the same structures (root mean square), by 0.2 in a cell four times as large, and by 0.2 with 60% more starts, which moved a mean of six sites by 0.1. Most hardly moved, and a few by 1 eV or more. Those starts moved HSE06's vertical levels by 0.4 eV, and formation energies in both HSE06 and r²SCAN by 0.2, apart from two sites in Si₃N₄. Where we compared them, HSE06's gaps of such cells lay from about 1.5 eV under measured ones (SiO₂ and AlN) to about 1 over (Nb₂O₅), so whether a level near an edge is in a real film's gap isn't settled.", "check_against_measurements": "In HSE06, eleven vertical levels in amorphous oxides were 0.9 eV from measured absorption, photoemission and detrapping energies (root mean square), which misses our bar of 0.6, though an absorption also has the attraction that these leave out. The error in a change was 1.2 eV, against 2.1 for predicting none. HSE06's thermodynamic levels in two silicate glasses failed against redox potentials in melts: under 80% of pairs were in order, and changes were worse than predicting none. A melt compensates each charge and these cells don't, and the errors follow the defect's charge, by about 1 eV for each unit.", "definitions": "A level is the Fermi level at which two relaxed charges are equal in energy, whatever barrier lies between them. A vertical level keeps the atoms of its first charge, and has no attraction between electron and hole. Each method's edges are its own highest filled and lowest empty levels of the same cell with nothing added. They can be tail states, and they and the film's own traps can lie on the miscoordinated atoms that a fast quench leaves. U is the level at which a charge gains an electron less that at which it loses one. It is given only at sites where every carrier is on or beside the defect, and the spin on the Ag changes in both steps with no bond between anions made or broken, so its mean needn't be the difference of the mean levels. A carrier counts as spread if under about half of it lies in a sphere of 15 atoms' volume. So small a cell can't hold a shallow, hydrogen-like state. A state with no unpaired electron is spin-restricted. Some vertical levels' final states were also tried with two unpaired electrons, of parallel or opposed spins, and the lowest that is on or beside the defect counts. Each method has its own state of each charge, which is the lowest that it found before any correction, except that one with a spread carrier has to be 0.7 eV lower to count, and one with a carrier trapped elsewhere 0.5 eV. Charges that weren't tried can be lower, as the film itself can trap further carriers. A bond is any contact within 0.45 Å of the covalent radii's sum that no third atom bridges at over 80°. But two cations, or two anions, that have two N or O neighbours in common count as bonded only if they share a filled orbital near the gap. Formation energies have the Fermi level at the method's own valence edge, and exchange atoms with fcc Ag. They leave out what the glass itself gained, where undoing the defect shows a gain. If the Ag held all the change, its formal valence would be the charge. An atom's spin or share is that in its Voronoi cell. Where a state lists contacts between the film's cations, two that have an N or O neighbour in common appear only if they share a filled orbital near the gap. A real bond can be missing from that list.", "charges_tried": ["+3", "+2", "+1", "0", "−1"], "site": "4 of 6", "place_angstrom": [4.89, 9.13, 3.44], "the_host_cells_atoms_by_number_of_bonds_in_r2scan": {"O": {"2": 16, "3": 46, "4": 10}, "Ti": {"4": 2, "5": 7, "6": 22, "7": 5}}, "structure_before_relaxing_made_from_the_r2scan_host": {"lattice_angstrom": [[10.589, 0.21, 0.247], [0.209, 10.843, 0.093], [0.248, 0.098, 10.787]], "positions_angstrom": {"O1": [4.36, 4.48, 0.69], "O2": [4.4, 3.55, 3.91], "O3": [6.6, 5.68, 9.8], "O4": [8.26, 1.69, 6.59], "O5": [0.23, 1.23, 9.55], "O6": [7.53, 3.65, 0.26], "O7": [5.27, 7.75, 9.95], "O8": [6.3, 8.4, 4.4], "O9": [2.71, 1.0, 9.96], "O10": [9.65, 1.86, 1.42], "O11": [5.15, 6.38, 3.42], "O12": [9.17, 4.1, 5.79], "O13": [9.73, 1.47, 4.36], "O14": [2.16, 7.64, 7.29], "O15": [6.7, 1.44, 4.33], "O16": [5.92, 8.26, 1.43], "O17": [1.65, 4.91, 0.65], "O18": [1.21, 3.0, 5.16], "O19": [9.97, 8.36, 7.82], "O20": [5.02, 11.01, 8.32], "O21": [1.53, 2.36, 2.55], "O22": [9.52, 4.67, 0.93], "O23": [6.15, 6.33, 6.13], "O24": [5.36, 10.74, 5.59], "O25": [3.48, 8.51, 4.7], "O26": [8.58, 3.46, 3.26], "O27": [1.55, 10.95, 1.4], "O28": [8.72, 2.81, 9.04], "O29": [8.7, 8.13, 2.75], "O30": [2.65, 4.91, 3.05], "O31": [4.94, 8.17, 7.07], "O32": [1.84, 6.01, 9.26], "O33": [10.25, 10.26, 3.14], "O34": [4.23, 5.68, 8.46], "O35": [10.91, 2.48, 7.53], "O36": [5.1, 2.55, 6.89], "O37": [10.17, 9.68, 0.49], "O38": [9.34, 7.13, 9.93], "O39": [0.26, 6.91, 0.8], "O40": [6.67, 3.71, 5.25], "O41": [6.74, 1.2, 0.63], "O42": [2.88, 9.31, 10.65], "O43": [2.73, 1.71, 7.47], "O44": [11.11, 8.79, 5.41], "O45": [5.82, 2.89, 9.52], "O46": [7.45, 5.16, 7.65], "O47": [3.3, 1.69, 4.91], "O48": [8.9, 10.67, 8.82], "O49": [8.42, 9.99, 5.31], "O50": [7.3, 6.3, 1.31], "O51": [4.2, 1.84, 1.37], "O52": [4.95, 10.31, 0.23], "O53": [2.67, 10.22, 6.71], "O54": [0.58, 3.67, 9.79], "O55": [10.02, 5.3, 8.28], "O56": [1.89, 4.13, 7.5], "O57": [6.98, 10.3, 2.7], "O58": [10.8, 6.26, 3.55], "O59": [3.26, 3.32, 9.47], "O60": [7.68, 5.84, 3.73], "O61": [0.97, 5.72, 5.89], "O62": [1.43, 8.18, 2.59], "O63": [10.82, 11.07, 6.74], "O64": [1.62, 10.93, 4.31], "O65": [6.15, 3.85, 2.23], "O66": [8.93, 6.74, 6.02], "O67": [0.88, 9.55, 8.85], "O68": [3.35, 6.85, 1.35], "O69": [7.35, 7.69, 8.48], "O70": [3.64, 5.91, 5.79], "O71": [7.95, 9.17, 10.67], "O72": [3.68, 9.83, 2.31], "Ti73": [6.67, 10.25, 0.93], "Ti74": [4.72, 7.19, 5.14], "Ti75": [4.5, 4.93, 2.55], "Ti76": [3.33, 4.97, 10.17], "Ti77": [9.33, 1.34, 7.91], "Ti78": [10.54, 7.0, 5.12], "Ti79": [0.19, 1.1, 2.45], "Ti80": [3.29, 0.39, 0.86], "Ti81": [7.06, 7.41, 10.6], "Ti82": [7.59, 5.26, 5.56], "Ti83": [10.26, 8.7, 2.05], "Ti84": [9.67, 3.01, 10.75], "Ti85": [5.87, 6.61, 8.03], "Ti86": [2.47, 3.14, 3.86], "Ti87": [4.48, 9.92, 6.96], "Ti88": [1.69, 1.22, 5.97], "Ti89": [2.62, 5.83, 7.33], "Ti90": [1.63, 6.22, 1.99], "Ti91": [8.24, 2.57, 4.84], "Ti92": [4.11, 8.37, 0.59], "Ti93": [1.15, 9.03, 7.07], "Ti94": [7.24, 4.03, 9.18], "Ti95": [2.43, 9.41, 3.56], "Ti96": [5.74, 2.72, 0.76], "Ti97": [8.95, 6.79, 8.0], "Ti98": [1.48, 10.5, 10.35], "Ti99": [6.82, 10.24, 4.49], "Ti100": [10.8, 4.31, 6.84], "Ti101": [9.6, 9.2, 9.55], "Ti102": [10.9, 5.87, 10.48], "Ti103": [1.59, 2.42, 8.87], "Ti104": [5.2, 2.29, 5.07], "Ti105": [4.44, 1.93, 8.4], "Ti106": [7.01, 7.44, 2.92], "Ti107": [10.11, 10.49, 5.02], "Ti108": [7.96, 4.62, 2.05], "Ag109": [4.89, 9.13, 3.44]}}, "gap_in_hse06_ev": 4.23, "gap_in_r2scan_ev": 2.96, "levels": [{"charges": "+3/+2", "above_valence_edge_in_hse06_ev": 2.29, "below_conduction_edge_in_hse06_ev": 1.94, "above_valence_edge_in_r2scan_ev": 1.05, "notes_on_hse06": ["Here a carrier lies mainly on the film's atoms beyond the defect's first neighbours at charge +3, in a trap that the film has anyway or that the defect made."]}, {"charges": "+2/+1", "above_valence_edge_in_hse06_ev": 0.97, "below_conduction_edge_in_hse06_ev": 3.26, "above_valence_edge_in_r2scan_ev": 0.57}, {"charges": "+1/0", "above_valence_edge_in_hse06_ev": 3.79, "below_conduction_edge_in_hse06_ev": 0.45, "above_valence_edge_in_r2scan_ev": 2.82, "notes_on_hse06": ["Here the spin changes on the atoms beside the Ag, and hardly on the Ag itself."]}, {"charges": "0/−1", "above_valence_edge_in_hse06_ev": 3.22, "below_conduction_edge_in_hse06_ev": 1.01, "above_valence_edge_in_r2scan_ev": 2.95, "notes_on_hse06": ["Here a carrier lies mainly on the film's atoms beyond the defect's first neighbours at charge −1, in a trap that the film has anyway or that the defect made."]}, {"charges": "+3/+1", "above_valence_edge_in_hse06_ev": 1.63, "below_conduction_edge_in_hse06_ev": 2.6, "above_valence_edge_in_r2scan_ev": 0.81, "notes_on_hse06": ["Here a carrier lies mainly on the film's atoms beyond the defect's first neighbours at charge +3, in a trap that the film has anyway or that the defect made."]}, {"charges": "+1/−1", "above_valence_edge_in_hse06_ev": 3.51, "below_conduction_edge_in_hse06_ev": 0.73, "above_valence_edge_in_r2scan_ev": 2.89, "notes_on_hse06": ["Here a carrier lies mainly on the film's atoms beyond the defect's first neighbours at charge −1, in a trap that the film has anyway or that the defect made."]}], "vertical_levels": [{"from_charge": "+2", "to_charge": "+3", "above_valence_edge_in_hse06_ev": 0.01, "below_conduction_edge_in_hse06_ev": 4.22}, {"from_charge": "+2", "to_charge": "+1", "above_valence_edge_in_hse06_ev": 2.43, "below_conduction_edge_in_hse06_ev": 1.81}, {"from_charge": "+1", "to_charge": "+2", "above_valence_edge_in_hse06_ev": -0.07, "below_conduction_edge_in_hse06_ev": 4.3, "notes_on_hse06": ["Here it lies within the valence band."]}, {"from_charge": "0", "to_charge": "+1", "above_valence_edge_in_hse06_ev": 2.85, "below_conduction_edge_in_hse06_ev": 1.39}], "states_in_hse06": [{"charge": "+3", "unpaired_electrons": 0, "carriers": "some trapped elsewhere in the film", "lowest_of_the_charges_tried_at_fermi_levels": "below 1.63 eV", "formation_energy_in_r2scan_ev": -2.5, "correction_included_in_hse06_ev": 1.21, "bonds_of_the_added_Ag": "O at 2.23, O at 2.25, O at 2.44, O at 2.46 Å", "new_bonds_between_anions": ["O17–O32 at 1.45 Å"], "trapped_pairs": [{"what": "two holes, in a new bond", "mainly_on": [{"atom": "O17", "from_the_added_atom_angstrom": 6.0, "bonds": "O at 1.45, Ti at 1.99, Ti at 2.06, Ti at 2.29 Å"}, {"atom": "O32", "from_the_added_atom_angstrom": 7.2, "bonds": "O at 1.45, Ti at 1.98, Ti at 2.06 Å"}]}], "other_minima": [{"uncorrected_energy_over_this_in_hse06_ev": 1.04, "unpaired_electrons": 0, "carriers": "on or beside the defect"}, {"uncorrected_energy_over_this_in_hse06_ev": 1.15, "unpaired_electrons": 2}, {"uncorrected_energy_over_this_in_hse06_ev": 1.26, "unpaired_electrons": 0, "carriers": "on or beside the defect"}], "unpaired_electrons_tried_in_either_method": [0, 2], "starts": {"HSE06": 4, "r²SCAN": 29}, "largest_force_ev_per_angstrom": 0.04, "relaxed_positions_of_atoms_that_moved_over_0.15_angstrom": {"O2": [4.31, 3.7, 3.86], "O14": [2.04, 7.48, 7.48], "O15": [6.65, 1.48, 4.53], "O17": [1.81, 5.11, 0.34], "O24": [5.38, 10.45, 5.66], "O29": [8.59, 8.25, 2.63], "O30": [2.53, 4.9, 2.85], "O32": [1.99, 5.95, 9.89], "O38": [9.19, 7.05, 9.98], "O51": [4.14, 1.82, 1.22], "O55": [10.12, 5.43, 8.35], "O57": [6.72, 10.4, 2.8], "O70": [3.67, 5.88, 5.61], "Ti76": [3.65, 4.89, 9.98], "Ti80": [3.21, 0.36, 0.73], "Ti89": [2.69, 5.81, 7.07], "Ti102": [10.57, 5.84, 10.5], "Ti104": [5.29, 2.6, 5.09], "Ag109": [4.58, 11.45, 3.42]}}, {"charge": "+2", "unpaired_electrons": 1, "carriers": "on or beside the defect", "formation_energy_in_r2scan_ev": -1.45, "correction_included_in_hse06_ev": 0.73, "bonds_of_the_added_Ag": "O at 2.05, O at 2.07, O at 2.24, O at 2.44, O at 2.50 Å", "atoms_with_most_spin": [{"atom": "Ag109", "spin": 0.43}, {"atom": "O64", "spin": 0.2, "from_the_added_atom_angstrom": 2.2, "bonds": "Ti at 1.94, Ti at 2.06, Ag at 2.24, Ti at 2.48, Ti at 2.58 Å"}, {"atom": "O47", "spin": 0.15, "from_the_added_atom_angstrom": 2.1, "bonds": "Ag at 2.05, Ti at 2.06, Ti at 2.06, Ti at 2.16 Å"}, {"atom": "O72", "spin": 0.15, "from_the_added_atom_angstrom": 2.1, "bonds": "Ti at 1.89, Ti at 2.01, Ag at 2.07, Ti at 2.65 Å"}], "other_minima": [{"uncorrected_energy_over_this_in_hse06_ev": 0.31, "unpaired_electrons": 1}, {"uncorrected_energy_over_this_in_hse06_ev": 1.06, "unpaired_electrons": 1, "carriers": "some trapped elsewhere in the film"}], "unpaired_electrons_tried_in_either_method": [1], "starts": {"HSE06": 3, "r²SCAN": 18}, "largest_force_ev_per_angstrom": 0.047, "relaxed_positions_of_atoms_that_moved_over_0.15_angstrom": {"O2": [4.2, 3.72, 3.88], "O7": [5.34, 7.84, 9.8], "O14": [1.56, 7.21, 6.73], "O15": [6.49, 1.53, 4.58], "O18": [0.98, 2.65, 5.22], "O19": [9.86, 8.47, 7.82], "O21": [1.5, 2.63, 2.78], "O23": [6.28, 6.42, 6.1], "O24": [5.15, 10.46, 5.53], "O25": [3.33, 8.29, 4.53], "O27": [1.6, 11.19, 1.35], "O29": [8.54, 8.36, 2.6], "O30": [2.58, 5.19, 2.98], "O33": [10.55, 10.19, 3.22], "O36": [5.1, 2.73, 7.01], "O40": [6.67, 3.89, 5.22], "O42": [2.97, 9.48, 10.68], "O44": [11.16, 8.92, 5.34], "O47": [3.3, 2.03, 5.13], "O48": [8.99, 10.74, 8.95], "O53": [2.66, 10.0, 6.83], "O55": [10.17, 5.36, 8.03], "O56": [1.96, 4.19, 7.31], "O57": [6.65, 10.46, 2.75], "O58": [10.77, 6.96, 3.5], "O61": [1.02, 5.04, 5.08], "O62": [1.68, 8.27, 2.19], "O64": [1.86, 11.03, 4.37], "O66": [9.2, 6.71, 5.96], "O68": [3.37, 6.74, 0.9], "O72": [3.61, 9.97, 2.41], "Ti78": [10.88, 6.97, 5.25], "Ti82": [7.73, 5.41, 5.52], "Ti86": [2.21, 3.58, 4.09], "Ti90": [1.72, 6.36, 1.8], "Ti92": [4.21, 8.36, 0.4], "Ti95": [2.27, 9.31, 3.56], "Ti100": [10.79, 4.19, 6.71], "Ti104": [5.24, 2.73, 5.2], "Ag109": [3.92, 11.59, 3.67]}}, {"charge": "+1", "unpaired_electrons": 0, "carriers": "on or beside the defect", "lowest_of_the_charges_tried_at_fermi_levels": "above 1.63 eV and below 3.51 eV", "formation_energy_in_r2scan_ev": -0.88, "correction_included_in_hse06_ev": 0.34, "bonds_of_the_added_Ag": "O at 2.23, O at 2.26, O at 2.44, O at 2.48 Å", "unpaired_electrons_tried_in_either_method": [0, 2], "starts": {"HSE06": 2, "r²SCAN": 14}, "largest_force_ev_per_angstrom": 0.031, "relaxed_positions_of_atoms_that_moved_over_0.15_angstrom": {"O15": [6.64, 1.47, 4.53], "O24": [5.39, 10.46, 5.67], "O29": [8.61, 8.24, 2.67], "O51": [4.15, 1.8, 1.22], "O57": [6.72, 10.39, 2.8], "Ti80": [3.22, 0.34, 0.71], "Ti104": [5.3, 2.58, 5.13], "Ag109": [4.56, 11.43, 3.43]}}, {"charge": "0", "unpaired_electrons": 1, "carriers": "on or beside the defect", "formation_energy_in_r2scan_ev": 1.94, "bonds_of_the_added_Ag": "O at 2.24, O at 2.28, O at 2.45, O at 2.50, O at 2.54, Ti at 2.79 Å", "atoms_with_most_spin": [{"atom": "Ti104", "spin": 0.77, "from_the_added_atom_angstrom": 2.8, "bonds": "O at 1.91, O at 1.93, O at 1.95, O at 1.97, O at 2.19, Ag at 2.79 Å"}], "other_minima": [{"uncorrected_energy_over_this_in_hse06_ev": -0.41, "unpaired_electrons": 1, "carriers": "some trapped elsewhere in the film"}], "unpaired_electrons_tried_in_either_method": [1], "starts": {"HSE06": 3, "r²SCAN": 12}, "largest_force_ev_per_angstrom": 0.02, "relaxed_positions_of_atoms_that_moved_over_0.15_angstrom": {"O15": [6.83, 1.4, 4.47], "O24": [5.42, 10.58, 5.63], "O57": [6.77, 10.35, 2.77], "O72": [3.55, 9.74, 2.23], "Ti80": [3.23, 0.33, 0.71], "Ti104": [5.32, 2.43, 5.09], "Ag109": [4.53, 11.36, 3.43]}}, {"charge": "−1", "unpaired_electrons": 2, "carriers": "some trapped elsewhere in the film", "lowest_of_the_charges_tried_at_fermi_levels": "above 3.51 eV", "formation_energy_in_r2scan_ev": 4.89, "correction_included_in_hse06_ev": -0.26, "bonds_of_the_added_Ag": "O at 2.22, O at 2.28, O at 2.39, O at 2.44 Å", "atoms_with_most_spin": [{"atom": "Ti88", "spin": 0.86, "from_the_added_atom_angstrom": 3.8, "bonds": "O at 1.98, O at 2.10, O at 2.11, O at 2.11, O at 2.14, O at 2.17, O at 2.24 Å"}, {"atom": "Ti94", "spin": 0.81, "from_the_added_atom_angstrom": 6.5, "bonds": "O at 1.93, O at 1.94, O at 1.98, O at 1.99, O at 2.09 Å"}], "other_minima": [{"uncorrected_energy_over_this_in_hse06_ev": 0.12, "unpaired_electrons": 2}, {"uncorrected_energy_over_this_in_hse06_ev": 0.72, "unpaired_electrons": 0}], "unpaired_electrons_tried_in_either_method": [0, 2], "starts": {"HSE06": 5, "r²SCAN": 14}, "largest_force_ev_per_angstrom": 0.054, "relaxed_positions_of_atoms_that_moved_over_0.15_angstrom": {"O2": [4.41, 3.73, 3.94], "O6": [7.54, 3.51, 0.33], "O15": [6.67, 1.48, 4.54], "O24": [5.39, 10.47, 5.68], "O29": [8.62, 8.23, 2.67], "O36": [5.21, 2.66, 6.97], "O46": [7.53, 5.3, 7.63], "O47": [3.48, 1.8, 4.91], "O57": [6.74, 10.38, 2.81], "Ti80": [3.24, 0.35, 0.72], "Ti104": [5.31, 2.57, 5.15], "Ag109": [4.61, 11.42, 3.4]}}]}